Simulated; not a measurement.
{"formula": "Mn3CrSe8", "space_group": "R-3m", "property": "electric field gradients and quadrupole couplings", "method": {"name": "r²SCAN+rVV10", "program": "dft", "known_error": "In our tests on 74 crystals, none a known magnet or with a U, 83 quadrupole couplings lay typically 10% from the measured ones, but small ones can be far off, and in four salts with nearly degenerate d orbitals Fe's Mössbauer splittings were mostly 1.6 to 3 times too large."}, "notes": ["The gradients are for atoms at rest. Vzz is the tensor's principal value of largest size. A coupling is the size of eQVzz/h, for the isotope's tabulated quadrupole moment Q (Stone, IAEA, INDC(NDS)-0833, 2021). A site's number counts its element's sites in the structure's order.", "The gradients are those of the magnetic state, whose order, uneven filling of the orbitals or slight distortion can give a site a gradient or an asymmetry that the structure's symmetry forbids. Where it makes a site's atoms differ, the largest is given. An NQR line leaves out the hyperfine field of that order, which would split it.", "The remaining notes are on the crystal's structure and ground state.", "Without a U, r²SCAN+rVV10 can turn an insulating sulfide or selenide with moments into a metal, as r²SCAN did GaV₄S₈ in our tests, though most such metals had no gap in HSE06 either.", "r²SCAN+rVV10 can give a metal moments that are too large, or that the real one lacks, and can choose the wrong order."], "caution": "Some of these results are doubtful; see the notes after them.", "structure": {"cell": {"a": 7.055, "c": 17.827}, "sites": [["Mn", "9d", 0.5, 0, 0.5], ["Cr", "3b", 0, 0, 0.5], ["Se", "6c", 0, 0, 0.2456], ["Se", "18h", 0.1652, 0.8348, 0.087]], "relaxed_in": "r²SCAN+rVV10", "starting_structure": "a calculated one from the Alexandria database"}, "values": {"sites": {"Mn": {"Vzz_1e21_V_per_m2": 0.39, "asymmetry": 0.19, "Vzz_axis": "towards a neighbouring Se", "isotope": "55Mn", "quadrupole_coupling_size_MHz": 3.14, "highest_NQR_line_MHz": 0.937}, "Cr": {"Vzz_1e21_V_per_m2": null}, "Se1": {"Vzz_1e21_V_per_m2": -3.61, "asymmetry": 0.0}, "Se2": {"Vzz_1e21_V_per_m2": -11.4, "asymmetry": 0.15}}}, "ground_state": {"method": "r²SCAN+rVV10", "program": "dft", "energy_above_hull_meV_per_atom": 3, "magnetic_order": "ferromagnetic", "kind_of_order_is_decided_in_this_method": false}, "notes_on_the_results": {"notes": ["In 10²¹ V/m², Vzz comes out as −0.03 (asymmetry 0.00) at Cr. That isn't given as a value, since it changes much with the k-points.", "At Mn, a coarser mesh of k-points changes the gradient by 6%.", "By Löwdin's projections, Mn's d orbitals hold 5.45 electrons, and dxy + dx²−y² − (dxz + dyz)/2 − dz² is +0.01, with z along the axis of Vzz. These counts move charge from anions to cations, so they compare only between sites with like neighbours, and to about 0.03 electron. A positive imbalance makes Vzz more positive, but uneven p orbitals, which aren't counted, often outweigh it.", "At Se1 and Se2, a coarser mesh of k-points may change the gradient by up to a quarter, or by 0.04 × 10²¹ V/m² where it is small.", "The remaining notes are on the crystal's structure and ground state.", "The magnetic order is undecided, since the lowest states are too close to rank with confidence."]}, "run_times": {"this_property": ["r²SCAN+rVV10 single point with electric field gradients, 2 runs (12 atoms, spin-polarised): 40 s (7×7×7 k-mesh) and 58 s (9×9×9 k-mesh) on 16 vCPUs (AMD EPYC).", "r²SCAN+rVV10 single point (12 atoms, 8×8×8 k-mesh, spin-polarised): 62 s on 16 vCPUs (AMD EPYC).", "Together these used 43 vCPU-minutes."]}}